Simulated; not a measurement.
{"formula": "Sc4Ag3Al", "space_group": "R-3m", "property": "optical response and colour of a metal", "method": {"name": "r²SCAN", "program": "dft", "known_error": "In our tests on 21 metals, its reflectance near 633 nm missed the measured one by 4 percentage points in the median, but by 19 to 28 in copper, TiN and AuAl₂, and in an earlier test by 38 in VN."}, "notes": ["The spectrum is that of independent particles, without local fields or spin–orbit coupling. The free electrons' damping isn't calculated, but taken as 0.1 eV. The transitions between bands are smeared by 0.1 eV, and their lifetimes, which would smooth peaks and dips, are left out.", "A reflectance is a flat surface's at normal incidence, and the colour is that of its mirror reflection in daylight. They and ε are means over polarisations. The film is free-standing and has that mean ε, and the sunlight is AM1.5G. The sphere is far smaller than the wavelength, and a value for a range is a mean over photon energy.", "r²SCAN puts the filled d bands of Ag too high, so any transitions from them begin too low, in a true metal by some tenths of an eV.", "The lowest plasmon is taken as the first energy at which ε₁ rises through zero with an ε₂ under 2, or under 5 if that zero is sharp. The strongest peak of energy loss can lie far higher. Over 8 eV ε₁ often grazes zero, so the plasmon can be many eV wide, and another zero could have counted. Its energy hasn't been tested against measurement."], "structure": {"cell": {"a": 4.824, "c": 23.666}, "sites": [["Sc", "6c", 0, 0, 0.1238], ["Sc", "6c", 0, 0, 0.3743], ["Ag", "3a", 0, 0, 0], ["Ag", "6c", 0, 0, 0.2461], ["Al", "3b", 0, 0, 0.5]], "relaxed_in": "r²SCAN", "starting_structure": "a guess, made by putting other elements into a known structure and scaling its cell"}, "values": {"unscreened_plasma_energy_of_free_electrons_eV": 4.16, "least_unscreened_plasma_energy_over_polarisations_eV": 3.69, "polarisation_of_plasmon_and_onset": "across c", "lowest_plasmon_eV": 12.06, "interband_onset_eV": null, "reflectance_percent": {"450 nm": 45, "550 nm": 44, "633 nm": 46, "650 nm": 47}, "permittivity_at_633_nm": {"ε1": -0.14, "ε2": 12}, "interband_ε2": {"0.5 eV": 43, "0.75 eV": 15, "1 eV": 12, "1.25 eV": 12, "1.5 eV": 13, "2 eV": 12, "3 eV": 7.9, "5 eV": 7.0}, "plasmonic_quality_−ε1/ε2_at_633_nm": 0.01, "colour_CIELAB": {"L*": 73, "a*": 1, "b*": 0, "C*": 1}, "sunlight_absorbed_by_an_opaque_piece_percent": 46, "daylight_through_a_10_nm_film_percent": 36, "width_of_hyperbolic_range_eV": 0.0, "absorption_of_a_small_sphere_in_water_um2_per_um3": {"400 to 700 nm": 23, "700 to 1350 nm": 9.9}, "mean_interband_ε2_from_800_to_2500_nm": 16}, "ground_state": {"method": "r²SCAN", "program": "dft", "energy_above_hull_meV_per_atom": 3, "magnetic_order": "none"}, "notes_on_the_results": {"notes": ["The free electrons' plasma energy is 4.16 eV (4.4 across c and 3.7 along c). The plasmon is given for light polarised across c, where the crystal conducts best. That polarisation's ε₁ first rises through zero at 2.05 eV, but with an ε₂ of 12 that is too damped to count as a plasmon. The lowest zero that is sharp, or has little loss, is the plasmon at 12.06 eV.", "Up to 8 eV, the mean ε₂ of the transitions between bands has a local peak of 10 at 5.7 eV. For light polarised across c, the ε₂ of the transitions between bands is already over 1 at 0.3 eV, the lowest energy that is looked at, so no onset is given. A clear window, in which it stays under 1 just above the plasmon, is looked for only where the plasmon lies under 5 eV.", "At 633 nm, by axis, ε is −0.38 + 12i across c and 0.34 + 12i along c.", "Between 0.5 and 5 eV, a small sphere of it in water absorbs with its most prominent peak at 3.96 eV, where its cross-section for each volume is 45 μm² per μm³ and ε is 0.47 + 5.5i for the polarisation that absorbs most. The sphere's plasmon needs ε₁ near −3.5 and a small ε₂.", "From 5.69 eV to 6.07 eV, ε₁ is negative for one polarisation and positive for another, and that is the widest of several such stretches. But to count as hyperbolic it has to be larger in size than ε₂ in both, and no such range is 0.05 eV wide. Within that stretch it comes nearest at 5.75 eV, where ε is 0.83 + 9.7i across c and −0.83 + 10i along c."]}, "run_times": {"this_property": ["r²SCAN single point with independent-particle optics (8 atoms, 392 k-points, 120 bands, k·p interpolation between the k-points): 1.8 min on 4 vCPUs (Intel Xeon)."]}}